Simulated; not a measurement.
{"formula": "Rb11O5I", "space_group": "C2/m", "property": "orbital make-up of the electronic states", "method": {"name": "r²SCAN+rVV10, with Löwdin's projections of the states", "program": "our DFT code", "known_error": "In our tests on 61 crystals, our DFT code and VASP agreed within 0.05 eV on a centre and 1 point on a share nine times in ten, but another choice of orbitals often changes a share by 10 to 60% of itself, and typically moves a centre by 0.1 eV, or by 0.3 for an early metal's d and 0.7 for a metal's p."}, "notes": ["Our DFT code projects the states on free atoms' orbitals, made orthogonal by Löwdin's method, and our own script averages over energy, so counts and shares are approximate.", "A shell's centre is the mean energy of the middle 80% of its filled states, over all its element's atoms, and its marks are the means around their 10% and 90% points. Its count includes its share of the bonds, so a formally empty shell has one too.", "What a shell has below the lowest energy that is counted, as in the 2s bands of N, O and F, is left out, so its count can be short.", "Energies are from the valence-band top, and states are counted down to −12 eV, or −17 for Rb 4p. A shell may have gaps between its marks, so its centre is a mean and needn't be a level. Weight in a distant band can pull a mark far out, and the centre too.", "The shares of the highest filled and the lowest empty state are means over any states that are degenerate with them. Those within 0.3 eV can differ, since a flatter band nearby can outweigh that state.", "These states are calculated without spin–orbit coupling, which would split I 5p and Rb 4p."], "caution": "Some of these results are doubtful; see the notes after them.", "values": {"filled_shells": {"Rb 4p": {"electrons_per_atom": 6.0, "centre_eV": -11.33, "lower_mark_eV": -12.0, "upper_mark_eV": -10.8}, "O 2p": {"electrons_per_atom": 5.4, "centre_eV": -0.44, "lower_mark_eV": -0.8, "upper_mark_eV": -0.2}, "I 5p": {"electrons_per_atom": 5.7, "centre_eV": -3.64, "lower_mark_eV": -3.8, "upper_mark_eV": -3.5}}, "shares_within_0.3_eV_of_the_valence_band_top_percent": {"O 2p": 92, "the rest": 8}, "shares_within_0.3_eV_of_the_conduction_band_bottom_percent": {"O 2p": 8, "the rest": 92}, "shares_of_the_highest_filled_state_percent": {"O 2p": 94, "the rest": 6}, "shares_of_the_lowest_empty_state_percent": {"O 2p": 3, "the rest": 97}}, "structure": {"cell": {"a": 11.057, "b": 12.925, "c": 7.431, "beta": 111.73}, "sites": [["Rb", "2a", 0, 0, 0], ["Rb", "4i", 0.3203, 0, 0.1536], ["Rb", "8j", 0.0841, 0.2291, 0.8272], ["Rb", "8j", 0.1927, 0.3688, 0.4398], ["O", "2d", 0, 0.5, 0.5], ["O", "8j", 0.1843, 0.1811, 0.1971], ["I", "2c", 0, 0, 0.5]], "relaxed_in": "r²SCAN+rVV10", "starting_structure": "a calculated one from the Alexandria database"}, "ground_state": {"method": "r²SCAN+rVV10", "program": "our DFT code", "energy_above_hull_meV_per_atom": 80, "magnetic_order": "none"}, "notes_on_the_results": {"notes": ["The highest energy at which Rb 4p holds most of the states is −10.65 eV, and the next band begins 6.80 eV above that.", "The rest of the states lies in shells that aren't named, such as most elements' outer s, or in no orbital, as between the atoms. At the conduction-band bottom it is so large that the named shells are a poor description. Most metals' empty p shells aren't projected on, so their neighbours' counts and shares take in part of that weight.", "The remaining notes are on the crystal's structure and ground state.", "The crystal's relaxation moved far from the starting structure.", "At its size, the gap in r²SCAN+rVV10 is typically 20 to 40% too narrow, by our tests, and can be under half the real one."]}, "run_times": {"this_property": ["Our DFT code, r²SCAN+rVV10 single point with density of states (17 atoms, 80 k-points, 392-point k-mesh for the density of states): 75 s on 16 vCPUs (Intel Xeon)."]}}